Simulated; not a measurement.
{"formula": "EuIrGe3", "space_group": "I4mm", "property": "relaxed structure and ground state", "method": {"name": "vdW-DF3-opt2", "program": "VASP 6.6.1", "in_general": "The crystal is relaxed with density functional theory in VASP, a plane-wave PAW code, using vdW-DF3-opt2, a nonlocal van der Waals functional, with spin. DFT starts from a learned potential's guess (PET-MAD or PET-OMat) where that lies near the starting structure, and from the starting structure too where the guess goes far. A few collinear magnetic orders are tried wherever a moment survives, and the relaxation keeps the starting symmetry unless such an order lowers it. All this is at 0 K, for perfectly ordered crystals, without zero-point energy, spin–orbit coupling or a Hubbard U. VASP gives the energies, forces and stresses, and our own optimiser moves the atoms and the cell, with the stress corrected for the finite cutoff."}, "notes": ["Eu's 4f electrons are in the valence. Functionals often place such levels poorly, and we haven't tested vdW-DF3-opt2 on them."], "values": {"volume_Å3_per_atom": 19.72, "density_g_per_cm3": 9.47, "formation_energy_eV_per_atom": -0.619, "band_gap_eV": 0.0, "magnetic_order": "antiferromagnetic", "net_spin_moment_μB_per_formula_unit": 0.0, "largest_atomic_spin_moment_μB": 6.69}, "structure": {"cell": {"a": 4.431, "c": 10.044}, "sites": [["Eu", "2a", 0, 0, 0], ["Ir", "2a", 0, 0, 0.347], ["Ge", "2a", 0, 0, 0.5843], ["Ge", "4b", 0, 0.5, 0.2418]], "relaxed_in": "vdW-DF3-opt2", "starting_structure": "a calculated one from the Materials Project", "before_relaxation": {"space_group": "I4mm", "cell": {"a": 4.472, "c": 10.135}, "sites": [["Eu", "2a", 0, 0, 0], ["Ir", "2a", 0, 0, 0.3474], ["Ge", "2a", 0, 0, 0.584], ["Ge", "4b", 0, 0.5, 0.2447]]}}, "notes_on_the_results": {"notes": ["Relaxed EuIrGe₃: space group I4mm, 5 atoms in the primitive cell, 19.72 Å³ per atom, 9.47 g/cm³", "Neighbours: Eu has 12 Ge (4 at 3.25, 4 at 3.29 and 4 at 3.41 Å) and 5 Ir (1 at 3.48 and 4 at 3.49 Å). Ir has 5 Ge (1 at 2.38 and 4 at 2.45 Å) and 5 Eu (1 at 3.48 and 4 at 3.49 Å). Ge1 has 1 Ir at 2.38 Å, 4 Ge at 2.72 Å and 4 Eu at 3.25 Å. Ge2 has 2 Ir at 2.45 Å (129° apart), 2 Ge at 2.72 Å and 4 Eu (2 at 3.29 and 2 at 3.41 Å) [4 more Ge at 3.13 Å].", "Formation energy: −0.619 eV per atom, from bcc Eu (space group Im-3m, antiferromagnetic in vdW-DF3-opt2), fcc Ir (space group Fm-3m) and Ge (space group Fd-3m).", "Magnetism: antiferromagnetic, with no net moment. Spins are opposed in half of the Eu–Eu pairs at 4.43 Å and in half at 5.92 Å. The spins form alternating (101) layers, 4.1 Å apart. The moments within atomic spheres, whose radii are about 0.4 of each atom's shortest bond and so grow with it, are Eu ±6.69 μB.", "This is the lowest state found from four collinear starts. On the structure relaxed from parallel spins, rougher runs with fewer k-points give the states these energies in meV per Eu, by the share of Eu–Eu pairs that are opposed: this order (half at 4.42 Å and half at 5.92 Å), −8.8; none at 4.42 Å and all at 5.92 Å, −4.5; all at 4.42 Å and half at 5.92 Å, −3.5; parallel, 0. With each relaxed and with the full k-points, this state lies 7.2 meV per Eu below parallel spins.", "Band gap (vdW-DF3-opt2): none, so it is a metal. The density of states at the Fermi level, averaged over about 0.1 eV, is 0.51 per eV per atom."]}, "run_times": {"this_calculation": ["VASP, vdW-DF3-opt2 single point, 9 runs (spin-polarised): from 35 s (5 atoms, 75 k-points, light settings) to 11 min (10 atoms, 256 k-points) on 16 vCPUs, summing to 37 min.", "The learned potential PET-OMat, finite-difference Hessian to precondition DFT's relaxation, 3 runs: from 8 s (10 atoms) to 12 s (5 atoms) on 4 vCPUs (AMD EPYC), summing to 30 s.", "VASP, vdW-DF3-opt2 relaxation, 3 runs (spin-polarised): from 4.2 min (5 atoms, 200 k-points, 4 steps) to 40 min (10 atoms, 256 k-points, 5 steps) on 16 vCPUs, summing to 51 min.", "VASP, vdW-DF3-opt2 single point with band energies (10 atoms, 256 k-points, bands at 164 k-points, spin-polarised): 29 min on 16 vCPUs (Intel Xeon).", "Together these used 31 vCPU-hours."]}}